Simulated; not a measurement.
{"material": "amorphous Si₂N₂O", "defect": "B in place of Si", "method": "These results are calculated by density functional theory, in the hybrid HSE06 unless a key names another functional. The film is modelled by 6 periodic cells, with no surface, which were chosen from 32 for a low energy, a wide gap and few dangling bonds. First the learned potential PET-MAD-S 1.6 quenched 1 from the melt at about 60 K/ps, with springs to keep hot anions from pairing; learned NEP potentials quenched 5 from the melt at about 4 K/ps and a chosen density, with springs against gas molecules, and the learned PET-MAD-S 1.6 annealed those. r²SCAN then aged each by keeping whichever of over 100 local disturbances lowered it, and r²SCAN+rVV10 relaxed it to zero stress. Plain r²SCAN then relaxed its atoms once more. Each site is a random Si atom of a cell. The film only relaxes about the defect, and isn't melted or annealed with it, so an impurity that was there during growth may be bonded otherwise. Our plane-wave PAW DFT code relaxed each charge at fixed volume and spin, first in r²SCAN (500 eV) from distorted starts and from the neighbouring charges' structures, and then in HSE06 (450 eV) from the best of those, at the k-point (¼, ¼, ¼), with Γ too for the band edges. Spin–orbit coupling and zero-point motion are left out. Charged cells have Kumagai and Oba's correction, and vertical levels that of Gake et al., both in our own code, with the film's dielectric constants from perturbation theory in r²SCAN, at Γ in one to three of its cells.", "known_error": "In our tests, mostly on vacancies, H and main-group guests in oxides and nitrides, a site's thermodynamic level in HSE06 moved by 0.05 eV in VASP at the same structures (root mean square), by 0.2 in a cell four times as large, and by 0.2 with 60% more starts, which moved a mean of six sites by 0.1. Most hardly moved, and a few by 1 eV or more. Those starts moved HSE06's vertical levels by 0.4 eV, and formation energies in both HSE06 and r²SCAN by 0.2, apart from two sites in Si₃N₄. Where we compared them, HSE06's gaps of such cells lay from about 1.5 eV under measured ones (SiO₂ and AlN) to about 1 over (Nb₂O₅), so whether a level near an edge is in a real film's gap isn't settled.", "check_against_measurements": "We found no measured level of an identified defect in an amorphous nitride. In HSE06, eleven vertical levels in amorphous oxides were 0.9 eV from measured absorption, photoemission and detrapping energies (root mean square), which misses our bar of 0.6, though an absorption also has the attraction that these leave out. The error in a change was 1.2 eV, against 2.1 for predicting none. HSE06's thermodynamic levels in two silicate glasses failed against redox potentials in melts: under 80% of pairs were in order, and changes were worse than predicting none. A melt compensates each charge and these cells don't, and the errors follow the defect's charge, by about 1 eV for each unit.", "definitions": "A level is the Fermi level at which two relaxed charges are equal in energy, whatever barrier lies between them. A vertical level keeps the atoms of its first charge, and has no attraction between electron and hole. Each method's edges are its own highest filled and lowest empty levels of the same cell with nothing added. They can be tail states, and they and the film's own traps can lie on the miscoordinated atoms that a fast quench leaves. U is the level at which a charge gains an electron less that at which it loses one. It is given only at sites where every carrier is on or beside the defect, and the spin on the B changes in both steps with no bond between anions made or broken, so its mean needn't be the difference of the mean levels. A carrier counts as spread if under about half of it lies in a sphere of 15 atoms' volume. So small a cell can't hold a shallow, hydrogen-like state. A state with no unpaired electron is spin-restricted. Each method has its own state of each charge, which is the lowest that it found, except that one with a spread carrier has to be 0.7 eV lower to count, and one with a carrier trapped elsewhere 0.5 eV. Charges that weren't tried can be lower, as the film itself can trap further carriers. A bond is any contact within 0.45 Å of the covalent radii's sum that no third atom bridges at over 80°. Formation energies have the Fermi level at the method's own valence edge, and exchange atoms with α-rhombohedral B and Si. They leave out what the glass itself gained, where undoing the defect shows a gain. If the B held all the change, its formal valence would be the charge plus 4. An atom's spin or share is that in its Voronoi cell.", "charges_tried": ["0", "−1"], "site": "4 of 6", "place_angstrom": [3.91, 3.59, 10.72], "bonds_of_the_Si_that_was_there_in_r2scan": "O at 1.60, N at 1.69, N at 1.70, N at 1.70 Å", "the_host_cells_atoms_by_number_of_bonds_in_r2scan": {"N": {"2": 1, "3": 42, "4": 1}, "O": {"2": 21, "3": 1}, "Si": {"4": 43, "5": 1}}, "structure_before_relaxing_made_from_the_r2scan_host": {"lattice_angstrom": [[10.914, -0.054, 0.13], [-0.053, 10.966, 0.241], [0.13, 0.241, 10.804]], "positions_angstrom": {"N1": [7.07, 7.89, 7.65], "N2": [8.35, 8.56, 3.06], "N3": [9.15, 5.31, 3.82], "N4": [4.66, 2.95, 1.29], "N5": [0.16, 7.31, 9.92], "N6": [0.18, 7.77, 3.77], "N7": [9.4, 1.36, 2.13], "N8": [4.72, 7.59, 9.45], "N9": [7.15, 4.11, 5.3], "N10": [1.96, 6.48, 0.44], "N11": [10.13, 6.5, 1.86], "N12": [2.48, 6.41, 8.42], "N13": [0.32, 10.53, 9.38], "N14": [7.04, 9.57, 5.29], "N15": [10.69, 0.41, 7.08], "N16": [4.58, 2.88, 9.33], "N17": [0.65, 8.8, 1.21], "N18": [1.11, 5.06, 3.79], "N19": [4.57, 0.67, 7.57], "N20": [6.7, 1.43, 5.86], "N21": [6.26, 9.37, 9.93], "N22": [10.74, 10.15, 3.73], "N23": [9.74, 8.45, 8.15], "N24": [2.72, 9.41, 2.91], "N25": [6.81, 4.29, 10.28], "N26": [9.08, 0.67, 4.9], "N27": [0.22, 2.04, 4.36], "N28": [8.83, 8.58, 10.92], "N29": [4.14, 2.86, 6.56], "N30": [2.09, 1.67, 8.58], "N31": [4.63, 4.91, 4.65], "N32": [6.81, 4.12, 2.55], "N33": [9.22, 5.74, 6.67], "N34": [9.28, 2.9, 6.58], "N35": [4.42, 7.42, 1.33], "N36": [1.86, 0.17, 0.3], "N37": [9.03, 4.03, 0.93], "N38": [4.16, 11.0, 5.42], "N39": [3.83, 0.69, 2.48], "N40": [4.1, 5.25, 10.42], "N41": [7.07, 0.14, 3.15], "N42": [5.15, 9.08, 3.41], "N43": [2.75, 3.19, 3.56], "N44": [4.99, 5.14, 7.8], "O45": [4.12, 9.87, 0.55], "O46": [9.26, 8.27, 5.68], "O47": [2.71, 5.19, 6.16], "O48": [7.08, 1.91, 0.96], "O49": [8.5, 10.62, 9.13], "O50": [2.2, 10.32, 7.25], "O51": [0.53, 4.55, 7.42], "O52": [0.39, 3.21, 2.02], "O53": [0.66, 7.03, 6.59], "O54": [3.16, 6.91, 3.8], "O55": [2.4, 3.08, 10.89], "O56": [7.64, 10.5, 0.95], "O57": [7.62, 6.35, 1.67], "O58": [9.33, 3.99, 8.99], "O59": [6.92, 3.19, 7.84], "O60": [5.27, 2.46, 3.88], "O61": [7.24, 6.82, 5.12], "O62": [8.61, 6.26, 9.69], "O63": [4.64, 9.01, 7.33], "O64": [10.91, 2.27, 10.65], "O65": [2.31, 8.95, 9.78], "O66": [3.49, 5.1, 2.18], "Si67": [10.14, 1.57, 5.9], "Si68": [4.92, 8.69, 10.79], "Si69": [10.18, 0.81, 3.57], "Si70": [3.12, 10.66, 1.51], "Si71": [9.83, 4.28, 7.47], "Si72": [10.1, 2.67, 1.21], "Si73": [4.06, 10.4, 3.85], "Si74": [8.49, 4.71, 10.17], "Si75": [4.24, 4.56, 6.29], "Si76": [7.34, 8.14, 6.09], "Si77": [5.95, 3.99, 4.05], "Si78": [0.45, 7.12, 0.78], "Si79": [3.76, 2.05, 8.1], "Si80": [3.02, 5.13, 3.75], "Si81": [7.46, 0.29, 4.84], "Si82": [9.49, 7.61, 9.65], "Si83": [1.08, 3.31, 3.5], "Si84": [1.27, 9.93, 10.63], "Si85": [4.96, 1.43, 6.0], "Si86": [6.85, 9.4, 3.58], "Si87": [3.82, 10.33, 7.02], "Si88": [7.53, 2.85, 6.39], "Si89": [4.01, 2.37, 2.79], "Si90": [1.83, 7.37, 9.63], "Si91": [4.12, 6.09, 8.93], "Si92": [8.19, 5.49, 5.26], "Si93": [9.91, 10.19, 8.44], "Si94": [7.82, 0.76, 1.75], "Si95": [9.74, 8.76, 4.12], "Si96": [0.96, 9.08, 2.88], "Si97": [5.79, 8.5, 8.45], "Si98": [8.3, 4.97, 2.28], "Si99": [8.69, 7.56, 1.66], "Si100": [5.88, 3.93, 8.82], "Si101": [3.5, 6.02, 0.91], "Si102": [1.57, 5.78, 7.13], "Si103": [6.31, 3.32, 1.07], "Si104": [1.55, 1.88, 10.25], "Si105": [3.93, 7.98, 2.88], "Si106": [10.0, 7.32, 6.88], "Si107": [7.79, 9.88, 10.4], "Si108": [1.26, 0.34, 7.84], "Si109": [10.73, 6.05, 3.49], "B110": [3.91, 3.59, 10.72]}}, "gap_in_hse06_ev": 4.78, "gap_in_r2scan_ev": 3.81, "levels": [{"charges": "0/−1", "above_valence_edge_in_hse06_ev": 1.2, "below_conduction_edge_in_hse06_ev": 3.57, "above_valence_edge_in_r2scan_ev": 0.67, "notes_on_hse06": ["Here the spin changes on the atoms beside the B, and hardly on the B itself."]}], "vertical_levels": [{"from_charge": "0", "to_charge": "−1", "above_valence_edge_in_hse06_ev": 2.43, "below_conduction_edge_in_hse06_ev": 2.35}, {"from_charge": "−1", "to_charge": "0", "above_valence_edge_in_hse06_ev": 0.27, "below_conduction_edge_in_hse06_ev": 4.51}], "states_in_hse06": [{"charge": "0", "unpaired_electrons": 1, "carriers": "on or beside the defect", "lowest_of_the_charges_tried_at_fermi_levels": "below 1.20 eV", "formation_energy_in_r2scan_ev": 2.22, "bonds_of_the_added_B": "O at 1.43, N at 1.53, N at 1.54, N at 1.62 Å", "atoms_with_most_spin": [{"atom": "N4", "spin": 0.79, "from_the_added_atom_angstrom": 1.6, "bonds": "B at 1.62, Si at 1.78, Si at 1.82 Å"}], "unpaired_electrons_tried_in_either_method": [1], "starts": {"HSE06": 3, "r²SCAN": 9}, "largest_force_ev_per_angstrom": 0.017, "relaxed_positions_of_atoms_that_moved_over_0.15_angstrom": {"N4": [4.58, 3.04, 1.16], "O48": [6.92, 1.92, 1.03], "O55": [2.55, 3.14, 10.84], "O66": [3.62, 5.01, 2.2]}}, {"charge": "−1", "unpaired_electrons": 0, "lowest_of_the_charges_tried_at_fermi_levels": "above 1.20 eV", "formation_energy_in_r2scan_ev": 2.89, "correction_included_in_hse06_ev": 0.36, "bonds_of_the_added_B": "O at 1.45, N at 1.55, N at 1.57, N at 1.58 Å", "unpaired_electrons_tried_in_either_method": [0], "starts": {"HSE06": 1, "r²SCAN": 7}, "largest_force_ev_per_angstrom": 0.01, "relaxed_positions_of_atoms_that_moved_over_0.15_angstrom": {"O55": [2.57, 3.14, 10.86], "Si104": [1.68, 1.96, 10.28]}}]}